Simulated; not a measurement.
{"formula": "CdGeAs2", "space_group": "I-42d", "property": "point defect", "of": {"defect": "Pm on Cd's site"}, "method": {"name": "r²SCAN+rVV10 supercell at one k-point, searched from several starting structures in PBEsol, corrected for its size, and set against HSE06's band edges, with the 4f electrons of Pm held in the core, as many as Pm³⁺ has", "program": "VASP 6.6.1, with our DFT code for the band edges and the permittivity, and pydefect 0.10.1 for the correction", "known_error": "This sort of defect wasn't checked systematically, but donors' levels deeper than 0.1 eV were 0.4 eV from measured ones on average, and anion vacancies' 0.6 eV; any level at which the 4f shell of Pm gains or loses an electron is missing, and so is any charge that needs one; formation energies were 0.5 eV off for Schottky and Frenkel pairs, nearly all in halides, and a like calculation of neutral oxygen vacancies was 0.8 eV off."}, "notes": ["The 4f electrons of Pm are held in the core, so any band edge, level or trapping that they would bring is left out."], "caution": "Some of these results are doubtful; see the notes after them.", "values": {"host_band_gap_eV": 0.52, "stable_charges": [1, 0], "transition_levels": [{"charges": "+1/0", "above_valence_band_eV": 0.52, "below_conduction_band_eV": 0.0, "kind": "shallow donor"}], "formation_energy_with_fermi_level_at_valence_band_top_eV": {"+1": 1.66, "0": 2.18}, "formation_energy_with_fermi_level_in_mid_gap_eV": 1.92, "growth_for_these_energies": {"favours_the_defect": "most", "chemical_potentials_from_elements_at_0_K_eV": {"Pm": -3.51, "Cd": -0.31}, "in_equilibrium_with": ["solid GeAs from the Materials Project", "solid PmAs (structure by analogy)"]}}, "structure": {"cell": {"a": 5.957, "c": 11.236}, "sites": [["Cd", "4a", 0, 0, 0], ["Ge", "4b", 0, 0, 0.5], ["As", "8d", 0.2784, 0.25, 0.125]], "relaxed_in": "r²SCAN+rVV10", "starting_structure": "a calculated one from the Materials Project"}, "ground_state": {"method": "r²SCAN+rVV10", "program": "our DFT code", "energy_above_hull_meV_per_atom": 0, "magnetic_order": "none"}, "notes_on_the_results": {"notes": ["Charges from +1 to −3 were calculated, in a supercell of 48 atoms whose images lie 11.0 Å apart. There, at one mean-value k-point, away from Γ, VASP relaxed 18 defect structures with PBEsol, and then, with r²SCAN+rVV10, the best at each charge that the defect held. A relaxation stops, often at its first step in the second functional, once it is predicted to gain under 4 meV more in the first or 8 meV in the second, and that gain is counted. One that runs out of steps may have up to 50 meV left. The size correction (after Kumagai and Oba) uses a static permittivity of 15.2 to 15.7 by axis, from our DFT code's perturbation theory with r²SCAN. That functional gives this crystal a direct gap of only 0.18 eV, so the permittivity is a rough one, from a coarse k-mesh that avoids the points of high symmetry.", "Aligned by the mean electrostatic potential, HSE06's valence-band top lies 0.15 eV below r²SCAN+rVV10's, and its conduction-band bottom 0.21 eV above r²SCAN+rVV10's, whose gap is 0.16 eV with the supercell's settings. Unless it is said below, a deep level stays put while those edges move, so its depth changes by that edge's shift.", "The level (+1/0) is shallow: no deeper state of its electron was found by a search that began in PBEsol, and a hydrogen-like model with a calculated band mass of 0.055 free-electron masses binds it by under 0.01 eV.", "At a charge of +1, it has 4 As at 2.82 Å, where Cd had 4 As at 2.63 Å.", "With the Fermi level at the valence-band top, the formation energy is 3.78 eV at a charge of −1, 5.03 eV at −2 and 6.34 eV at −3. By these runs those charges are never stable, and in a larger cell the defect may not keep them.", "With so narrow a gap in r²SCAN the bands are far from parabolic, so the band mass is rough, and so is a shallow level's depth. Only the nearest neighbours are listed, so longer bonds may be left out.", "The remaining notes are on the crystal's structure and ground state.", "In r²SCAN+rVV10, a gap as narrow as this crystal's is often half the real one, or less."]}, "run_times": {"this_property": ["Our DFT code, r²SCAN single point, 2 runs (8 atoms): 5 s (75 k-points) and 8 s (200 k-points) on 4 vCPUs (AMD EPYC).", "Our DFT code, r²SCAN single point with band energies, 4 runs (8 atoms): from 6 s (147 k-points, bands at 3 k-points) to 13 s (5×5×5 k-mesh, bands at 4 k-points) on 4 vCPUs (AMD EPYC), summing to 39 s.", "Our DFT code, HSE06 single point (8 atoms, 75 k-points): 23 s on 16 vCPUs (AMD EPYC).", "Our DFT code, HSE06 single point with band energies (8 atoms, 75 k-points, bands at 3 k-points): 57 s on 16 vCPUs (AMD EPYC).", "Our DFT code, r²SCAN DFPT permittivity and Born charges with their ground state (8 atoms, 75 k-points): 13 min on 4 vCPUs (AMD EPYC).", "Our DFT code, r²SCAN DFPT Γ-point phonons with their ground state (8 atoms, 75 k-points): 9.9 min on 16 vCPUs (AMD EPYC).", "pydefect, finite-size charge corrections, 19 runs: 2 to 3 s each on 4 vCPUs (AMD EPYC), summing to 45 s.", "Its runs, timed or not, include those on the perfect crystal, and any on an element, but not those behind its hull of competing phases."]}}